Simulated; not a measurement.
{"formula": "LiAsSe2", "space_group": "P1", "property": "relaxed structure and formation energy", "method": {"name": "r²SCAN", "program": "dft", "known_error": "On compounds other than oxides and halides in our tests, it missed measured formation enthalpies by 0.06 eV per atom and volumes by 1.6% on average. Its competing phases and elements may have used any of our builds. Put on one zero, their energies agreed within 0.13 meV per atom in nine of ten, but about one magnetic run in fifty ended in another state."}, "notes": ["A learned potential took the relaxation's first steps, and DFT finished it. No distortion of lower symmetry was looked for, except any that an order of spins or orbitals brings, so the crystal may be unstable against one.", "The hull is built from a list of measured and predicted phases of these elements, in the same method. Most of those were relaxed by a learned potential and then loosely by DFT, which in a few left the potential's cell as it was.", "A label such as Li1 counts that element's sites, in the structure's order."], "structure": {"cell": {"a": 5.546, "b": 5.603, "c": 6.732, "alpha": 112.16, "beta": 109.68, "gamma": 91.45}, "sites": [["Li", "1a", 0, 0, 0], ["Li", "1a", 0.2525, 0.7535, 0.4938], ["As", "1a", 0.5168, 0.4265, 0.9747], ["As", "1a", 0.7827, 0.2679, 0.4894], ["Se", "1a", 0.1913, 0.2281, 0.4514], ["Se", "1a", 0.4719, 0.9928, 0.9451], ["Se", "1a", 0.7125, 0.6619, 0.4138], ["Se", "1a", 0.9362, 0.4767, 0.9233]], "relaxed_in": "r²SCAN", "before_relaxation": {"source": "a calculated one from the Alexandria database", "space_group": "P1", "cell": {"a": 5.507, "b": 5.603, "c": 6.807, "alpha": 112.45, "beta": 111.13, "gamma": 90.74}, "sites": [["Li", "1a", 0, 0, 0], ["Li", "1a", 0.2525, 0.7492, 0.4961], ["As", "1a", 0.5095, 0.43, 0.9707], ["As", "1a", 0.7776, 0.2698, 0.4882], ["Se", "1a", 0.2045, 0.226, 0.4615], ["Se", "1a", 0.4765, 0.9945, 0.956], ["Se", "1a", 0.7143, 0.6746, 0.4212], ["Se", "1a", 0.9448, 0.4798, 0.9306]]}}, "values": {"formation_energy_eV_per_atom": -0.627, "energy_above_hull_meV_per_atom": 12, "cohesive_energy_eV_per_atom": 3.0, "band_gap_eV": 1.0, "gap_is_direct": false, "least_direct_gap_eV": 1.05, "density_g_per_cm3": 4.43, "volume_Å3_per_atom": 22.45, "magnetic_order": "none", "dimensions_of_bonding": 3, "is_polar": true, "nearest_neighbours_Å": {"As–Se": 2.36, "Li–Se": 2.61}, "neighbours": {"Li1": "5 Se at 2.61 to 2.91 Å [LiSe₅ square pyramid; 1 more Se at 3.42 Å]", "Li2": "6 Se (5 at 2.62 to 2.85 and 1 at 3.33 Å) [LiSe₆ octahedron, uneven bonds, angles 73 to 103°]", "As1 and As2": "3 Se at 2.36 to 2.55 Å [AsSe₃ trigonal pyramid]", "Se1 and Se2": "1 As at 2.36 to 2.37 Å and 3 Li at 2.61 to 2.85 Å", "Se3": "2 As at 2.46 and 2.55 Å (96° apart) and 2 Li at 2.80 and 2.85 Å", "Se4": "2 As at 2.49 and 2.51 Å (100° apart) and 3 Li (1 at 2.77, 1 at 2.91 and 1 at 3.33 Å)"}, "shortest_distances_of_other_pairs_Å": {"Li–As": 3.64, "Li–Li": 3.9}, "lowest_mixture_of_other_formulas": [{"formula": "As2Se3", "space_group": "P2_1/c", "share_of_atoms": 0.625, "formation_energy_eV_per_atom": -0.141, "structure_is_from": "the Materials Project"}, {"formula": "Li2Se", "space_group": "Fm-3m", "share_of_atoms": 0.375, "formation_energy_eV_per_atom": -1.429, "structure_is_from": "the Materials Project"}], "energy_above_that_mixture_meV_per_atom": -3}, "measured": ["Measured on LiAsSe2 (Cc): band gap 1.06 eV (powder).", "Measured on LiAsSe2 (Cc): band gap 1.11 eV (powder).", "Measured on LiAsSe2 (Cc): volume 21.74 Å³/atom (100 K, diffraction)."], "notes_on_the_results": {"notes": ["Through its 5 Se, Li1 shares edges with 2 Li and 1 As, and corners with 6 Li (Li–Se–Li 93 to 166°) and 5 As. Through its 6 Se, Li2 shares edges with 2 Li and 2 As, and corners with 6 Li (Li–Se–Li 93 to 166°) and 5 As. Through its 3 Se, As1 shares edges with 2 Li, and corners with 4 Li and 2 As (As–Se–As 96 to 100°). Through its 3 Se, As2 shares an edge with 1 Li, and corners with 6 Li and 2 As (As–Se–As 96 to 100°).", "The formation energy is relative to bcc Li, black As (not its usual form) and trigonal Se.", "The crystal lies 12 meV per atom above another structure of this formula, a measured one (COD 4102046) in space group Cc. That structure has a formation energy of −0.638 eV per atom and 22.8 Å³ per atom, and is listed with 8 atoms in its primitive cell. On its own mesh of k-points, that structure's gap is 1.0 eV in r²SCAN.", "No moments survive from a start with parallel spins.", "The band gap is indirect, from the zone-boundary point k = (0.5, 0.5, −0.5) to a point near k = (0.45, −0.5, 0.31). At their nearest, the two edges' k-points lie 0.24 Å⁻¹ apart. The least direct gap lies at a point near k = (0.48, 0.51, −0.56). Here k is in the reciprocal axes of the conventional cell.", "At its size, the gap in r²SCAN is typically 20 to 40% too narrow, by our tests, and can be under half the real one."]}, "run_times": {"relaxation_and_ground_state": ["The learned potential PET-MAD, first guess at the structure, which DFT may not use (8 atoms): 10 s on 4 vCPUs (AMD EPYC).", "r²SCAN single point (8 atoms, 4×4×4 k-mesh, spin-polarised): 36 s on 4 vCPUs (Intel Xeon).", "r²SCAN single point (8 atoms, 245 k-points): 27 s on 16 vCPUs (Intel Xeon).", "r²SCAN relaxation, 2 runs (8 atoms, 7 steps): 14 s (4×4×4 k-mesh) and 15 s (245 k-points) on 16 vCPUs.", "r²SCAN single point with band energies (8 atoms, 4×4×4 k-mesh, bands at 204 k-points): 12 s on 16 vCPUs (Intel Xeon).", "r²SCAN single point with band energies, 2 runs (8 atoms, 4×4×4 k-mesh): 21 s (bands at 60 k-points) and 24 s (bands at 83 k-points) on 4 vCPUs (Intel Xeon).", "Together these used 24 vCPU-minutes."]}}